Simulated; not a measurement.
{"material": "amorphous La₀.₇Al₀.₃O₁.₅ on Ge", "family": "amorphous insulators on silicon, germanium and other cubic channels", "design": {"channel": "Ge", "host": "La", "guest": "Al", "share": 0.3, "nitrogen": 0}, "what": "one periodic stack of amorphous La₀.₇Al₀.₃O₁.₅ and Ge(001), with two interfaces", "formula": "Al15La35Ge88O91", "method": "A stack is periodic, with two abrupt interfaces on Ge(001), and has no native oxide, interlayer, hydrogen or fixed charge. The insulator has just enough extra anions to take the electrons of the faces' cut bonds. The insulator was melted and quenched between the faces by the learned potential PET-MAD, with every mass set to 25 u, under restraints that keep the channel whole, its back bonds free of anions, the anions apart and the film unpolarised. Then r²SCAN relaxed it for up to about eight steps at one k-point, with the channel's inner planes held, and lined up the two sides by the potentials at their atoms. The insulator's edges are medians over 6 cells of the glass alone, which PET-MAD quenched and r²SCAN relaxed. They are from PBE0 with 1/ε∞ of exact exchange, in one snapshot of PET-MAD's zero-point and 300 K vibrations. The channel's edges are HSE06's at r²SCAN's lattice, with the valence edge raised as spin–orbit coupling raises r²SCAN's. The code is our DFT code, but for the channel's lattice and spin–orbit shift and the glass's ε∞, which are VASP's.", "check_against_measurements": {"summary": "This method failed its check, against internal photoemission from one group on 12 channels and photoemission from seven groups on silicon. Between channels, a change in the insulator's conduction edge over the channel's valence edge was 0.68 eV off (root mean square), where 0.5 was allowed and predicting no change gives 0.70. A change of insulator was 0.69 eV off for electrons, against 0.64, and 0.87 for holes, against 0.92. Without silica, both were about twice as far off as predicting no change. Against internal photoemission, the conduction edges of insulators other than silica lay 0.5 eV too low on silicon, on average, and 0.5 eV too high on germanium. Barriers for holes were 0.7 eV too high on average, and Al₂O₃'s and HfO₂'s on silicon 0.9 to 2.3 eV too high. Nine of the alloy channels weren't compared, SiGe among them. The channel's gap, which the barrier for electrons subtracts, is unchecked, as are the density, the permittivity and the bonds.", "properties": {}}, "caveats": ["The potential feels no long-range field, and it sets where the ions near the interface end up, and so the interface's dipole. Melting eight pairs again in r²SCAN moved their mean barriers by up to 0.7 eV, and the standard errors leave that out.", "A stack has a gap if r²SCAN gives it over 0.3 eV at its one k-point. The others are averaged in, and the mean is unsound if they are the majority.", "By our own rule, a cell is partly crystallised if its cations' strongest Bragg peak is over half a perfect crystal's. Glassy ones have 0.15 to 0.4 of it, and some lie between.", "The hybrid's gaps of these glasses can miss those of real films by about 2 eV either way. Silica's is 9.9 eV against a measured 8.9 (Afanas'ev and Stesmans, 2000)."], "against_photoemission": "This very pair wasn't compared. In the check's Hf₂La₂O₇ on Ge, the insulator's conduction edge over the channel's valence edge is 0.71 eV above one group's measured value, and the barrier for holes is 0.65 eV below what follows from that group's gap of the insulator. This design may miss by another amount.", "this_stack": {"electron_barrier_ev": 2.432, "hole_barrier_ev": 2.456, "r2scan_gap_at_one_k_point_ev": 1.02}, "mean_of_all_stacks": {"electron_barrier_ev": 2.825, "hole_barrier_ev": 2.063, "percent_with_a_gap": 90.0}, "partly_crystallised": false, "strongest_bragg_peak_of_the_cations": 0.245, "mean_atom_of_the_channel_faces": {"bonds_to_insulator_anions": 2.062, "bonds_to_insulator_cations": 0.0, "bonds_along_the_face": 0.0, "share_with_under_four_bonds": 0.0}, "largest_force_left_ev_angstrom": 0.31, "quench_ps": 13.8, "structure_from_learned_potential": {"lattice_angstrom": [[11.361, 0.0, 0.0], [0.0, 11.361, 0.0], [0.0, 0.0, 33.414]], "sites_fractional": [["Ge", 0.0279, 0.0056, 0.4297], ["Ge", 0.2277, 0.2317, 0.4256], ["Ge", 0.9942, 0.4956, 0.4199], ["Ge", 0.2824, 0.7617, 0.4254], ["Ge", 0.4698, 0.9903, 0.4242], ["Ge", 0.7839, 0.2662, 0.432], ["Ge", 0.5182, 0.5123, 0.4203], ["Ge", 0.7204, 0.7378, 0.4225], ["Ge", 0.1255, 0.3719, 0.3808], ["Ge", 0.3665, 0.1266, 0.3813], ["Ge", 0.1315, 0.8688, 0.385], ["Ge", 0.3812, 0.626, 0.3797], ["Ge", 0.6347, 0.3645, 0.3853], ["Ge", 0.8841, 0.1211, 0.3874], ["Ge", 0.6159, 0.8827, 0.3827], ["Ge", 0.8713, 0.6325, 0.3821], ["Ge", 0.9978, 0.2469, 0.3404], ["Ge", 0.2463, 0.9977, 0.3399], ["Ge", 0.002, 0.7524, 0.3411], ["Ge", 0.2511, 0.4996, 0.3401], ["Ge", 0.5012, 0.2492, 0.3417], ["Ge", 0.7529, 0.0029, 0.3428], ["Ge", 0.5022, 0.7537, 0.3386], ["Ge", 0.7498, 0.4982, 0.341], ["Ge", 0.125, 0.125, 0.2975], ["Ge", 0.375, 0.375, 0.2975], ["Ge", 0.125, 0.625, 0.2975], ["Ge", 0.375, 0.875, 0.2975], ["Ge", 0.625, 0.125, 0.2975], ["Ge", 0.875, 0.375, 0.2975], ["Ge", 0.625, 0.625, 0.2975], ["Ge", 0.875, 0.875, 0.2975], ["Ge", 0.0, 0.0, 0.255], ["Ge", 0.25, 0.25, 0.255], ["Ge", 0.0, 0.5, 0.255], ["Ge", 0.25, 0.75, 0.255], ["Ge", 0.5, 0.0, 0.255], ["Ge", 0.75, 0.25, 0.255], ["Ge", 0.5, 0.5, 0.255], ["Ge", 0.75, 0.75, 0.255], ["Ge", 0.125, 0.375, 0.2125], ["Ge", 0.375, 0.125, 0.2125], ["Ge", 0.125, 0.875, 0.2125], ["Ge", 0.375, 0.625, 0.2125], ["Ge", 0.625, 0.375, 0.2125], ["Ge", 0.875, 0.125, 0.2125], ["Ge", 0.625, 0.875, 0.2125], ["Ge", 0.875, 0.625, 0.2125], ["Ge", 0.0, 0.25, 0.17], ["Ge", 0.25, 0.0, 0.17], ["Ge", 0.0, 0.75, 0.17], ["Ge", 0.25, 0.5, 0.17], ["Ge", 0.5, 0.25, 0.17], ["Ge", 0.75, 0.0, 0.17], ["Ge", 0.5, 0.75, 0.17], ["Ge", 0.75, 0.5, 0.17], ["Ge", 0.125, 0.125, 0.1275], ["Ge", 0.375, 0.375, 0.1275], ["Ge", 0.125, 0.625, 0.1275], ["Ge", 0.375, 0.875, 0.1275], ["Ge", 0.625, 0.125, 0.1275], ["Ge", 0.875, 0.375, 0.1275], ["Ge", 0.625, 0.625, 0.1275], ["Ge", 0.875, 0.875, 0.1275], ["Ge", 0.0027, 0.9967, 0.0836], ["Ge", 0.2545, 0.2467, 0.0846], ["Ge", 0.9897, 0.5068, 0.0852], ["Ge", 0.2597, 0.747, 0.0841], ["Ge", 0.4994, 0.995, 0.084], ["Ge", 0.7548, 0.2477, 0.0821], ["Ge", 0.5032, 0.4964, 0.0827], ["Ge", 0.7548, 0.749, 0.0836], ["Ge", 0.1133, 0.3682, 0.048], ["Ge", 0.3774, 0.1183, 0.0408], ["Ge", 0.1471, 0.8838, 0.0431], ["Ge", 0.3789, 0.6192, 0.0381], ["Ge", 0.6286, 0.3726, 0.0382], ["Ge", 0.874, 0.1142, 0.0388], ["Ge", 0.6255, 0.8724, 0.0403], ["Ge", 0.8628, 0.6189, 0.0373], ["Ge", 0.0177, 0.2302, 0.0005], ["Ge", 0.2414, 0.0209, 0.9927], ["Ge", 0.0301, 0.7444, 0.0076], ["Ge", 0.208, 0.5138, 0.0065], ["Ge", 0.5193, 0.2197, 0.9987], ["Ge", 0.7269, 0.0105, 0.994], ["Ge", 0.525, 0.7295, 0.9952], ["Ge", 0.7043, 0.484, 0.9785], ["La", 0.0248, 0.2537, 0.727], ["La", 0.374, 0.0123, 0.6155], ["O", 0.5066, 0.8315, 0.8696], ["O", 0.6634, 0.5591, 0.8108], ["La", 0.0451, 0.4698, 0.9222], ["La", 0.1009, 0.5039, 0.6134], ["O", 0.873, 0.0433, 0.7484], ["O", 0.6256, 0.3869, 0.7207], ["O", 0.9555, 0.5985, 0.6507], ["La", 0.4663, 0.5355, 0.6043], ["O", 0.4745, 0.0609, 0.8345], ["O", 0.3822, 0.8721, 0.4457], ["O", 0.1629, 0.3771, 0.7595], ["O", 0.2987, 0.8161, 0.8075], ["O", 0.8373, 0.5006, 0.9525], ["O", 0.4431, 0.2031, 0.5379], ["La", 0.8807, 0.4483, 0.8105], ["La", 0.6217, 0.5492, 0.5135], ["La", 0.072, 0.9476, 0.6933], ["O", 0.8319, 0.5674, 0.5188], ["O", 0.0255, 0.2026, 0.5235], ["O", 0.7518, 0.0544, 0.6669], ["O", 0.1194, 0.3809, 0.671], ["La", 0.7771, 0.2673, 0.9155], ["Al", 0.5948, 0.1569, 0.831], ["O", 0.3939, 0.1655, 0.6847], ["Al", 0.7281, 0.6806, 0.8335], ["La", 0.1958, 0.025, 0.8037], ["O", 0.9177, 0.81, 0.6967], ["O", 0.2518, 0.6931, 0.4712], ["O", 0.2729, 0.9867, 0.9421], ["O", 0.3859, 0.9816, 0.5345], ["O", 0.7585, 0.8019, 0.4689], ["La", 0.4138, 0.4511, 0.9385], ["La", 0.2621, 0.4919, 0.4965], ["O", 0.6388, 0.1347, 0.976], ["O", 0.0028, 0.8273, 0.9629], ["O", 0.6985, 0.7009, 0.8861], ["O", 0.8959, 0.8684, 0.8826], ["O", 0.0015, 0.1614, 0.8061], ["O", 0.6012, 0.2011, 0.8816], ["La", 0.21, 0.127, 0.523], ["La", 0.8477, 0.8048, 0.7611], ["La", 0.8693, 0.08, 0.5246], ["La", 0.3104, 0.7824, 0.8839], ["O", 0.0442, 0.3727, 0.8553], ["O", 0.9919, 0.1251, 0.6705], ["O", 0.1842, 0.1555, 0.8621], ["O", 0.5077, 0.0791, 0.4642], ["Al", 0.5021, 0.0703, 0.5167], ["O", 0.9831, 0.9503, 0.4764], ["O", 0.4414, 0.3353, 0.6208], ["Al", 0.7416, 0.0373, 0.7199], ["La", 0.0411, 0.9949, 0.9174], ["O", 0.8146, 0.2734, 0.7721], ["O", 0.7846, 0.782, 0.6282], ["La", 0.7131, 0.9407, 0.8739], ["La", 0.956, 0.7419, 0.5081], ["O", 0.1446, 0.1059, 0.4459], ["O", 0.2232, 0.4367, 0.9604], ["O", 0.6391, 0.9973, 0.5265], ["La", 0.1142, 0.5479, 0.7252], ["O", 0.7328, 0.0845, 0.8207], ["O", 0.5343, 0.6141, 0.6616], ["O", 0.1968, 0.6118, 0.8765], ["O", 0.1119, 0.6227, 0.984], ["O", 0.1171, 0.1181, 0.98], ["La", 0.0356, 0.735, 0.8498], ["La", 0.3547, 0.7825, 0.5302], ["O", 0.1759, 0.0142, 0.5799], ["O", 0.6428, 0.1491, 0.7312], ["O", 0.4291, 0.248, 0.9565], ["O", 0.582, 0.2818, 0.8007], ["Al", 0.1488, 0.8615, 0.5896], ["O", 0.8215, 0.8662, 0.5412], ["O", 0.4734, 0.757, 0.7308], ["Al", 0.5514, 0.716, 0.902], ["O", 0.1356, 0.6256, 0.7907], ["O", 0.9312, 0.4576, 0.735], ["O", 0.8492, 0.1073, 0.5935], ["O", 0.1186, 0.7812, 0.5454], ["O", 0.2542, 0.2933, 0.4729], ["O", 0.1707, 0.1038, 0.7316], ["O", 0.4229, 0.4954, 0.8047], ["Al", 0.5185, 0.2722, 0.5774], ["O", 0.3661, 0.0115, 0.7592], ["O", 0.4829, 0.776, 0.9465], ["La", 0.8378, 0.7217, 0.9398], ["La", 0.9431, 0.3971, 0.512], ["La", 0.5646, 0.4302, 0.8528], ["Al", 0.0418, 0.2162, 0.8547], ["La", 0.5969, 0.2231, 0.6669], ["O", 0.0494, 0.5364, 0.4675], ["O", 0.2981, 0.8152, 0.6009], ["O", 0.6992, 0.8216, 0.8147], ["O", 0.7817, 0.236, 0.4837], ["O", 0.9643, 0.2925, 0.9563], ["O", 0.5795, 0.7489, 0.528], ["O", 0.6225, 0.4062, 0.9406], ["O", 0.575, 0.1443, 0.6026], ["La", 0.5215, 0.5613, 0.7497], ["La", 0.242, 0.4597, 0.8249], ["O", 0.2814, 0.9525, 0.6769], ["O", 0.1884, 0.7518, 0.7215], ["O", 0.4682, 0.5926, 0.8918], ["O", 0.9518, 0.6228, 0.8971], ["O", 0.28, 0.5476, 0.6345], ["La", 0.3424, 0.7327, 0.6766], ["La", 0.381, 0.1513, 0.8948], ["O", 0.7761, 0.3835, 0.8619], ["O", 0.1127, 0.4548, 0.5466], ["O", 0.6301, 0.6162, 0.4396], ["O", 0.592, 0.4044, 0.563], ["Al", 0.8637, 0.154, 0.6439], ["Al", 0.8543, 0.1319, 0.7919], ["La", 0.7977, 0.4908, 0.6876], ["O", 0.8017, 0.2926, 0.6577], ["O", 0.9362, 0.1485, 0.8861], ["Al", 0.6641, 0.2805, 0.757], ["O", 0.3916, 0.5812, 0.541], ["O", 0.7295, 0.6453, 0.726], ["O", 0.1527, 0.9026, 0.8694], ["O", 0.0505, 0.8277, 0.6288], ["Al", 0.1886, 0.7651, 0.7742], ["O", 0.7629, 0.9469, 0.9475], ["O", 0.3334, 0.535, 0.7154], ["Al", 0.3158, 0.0624, 0.7138], ["La", 0.3142, 0.3656, 0.6815], ["La", 0.7023, 0.9559, 0.601], ["O", 0.5274, 0.8958, 0.6339], ["Al", 0.6871, 0.8506, 0.5141], ["O", 0.6372, 0.6314, 0.973], ["Al", 0.9244, 0.7517, 0.6474], ["La", 0.4984, 0.8876, 0.7877], ["O", 0.4644, 0.4757, 0.4675], ["O", 0.8915, 0.3853, 0.4386], ["La", 0.641, 0.7796, 0.6815], ["O", 0.0691, 0.8676, 0.781], ["O", 0.3731, 0.3514, 0.8801], ["O", 0.6782, 0.9067, 0.7354], ["O", 0.8728, 0.659, 0.8145]]}, "structure_after_r2scan": {"lattice_angstrom": [[11.361, 0.0, 0.0], [0.0, 11.361, 0.0], [0.0, 0.0, 33.414]], "sites_fractional": [["Ge", 0.0268, 0.0071, 0.4285], ["Ge", 0.2237, 0.2366, 0.4233], ["Ge", 0.9889, 0.4959, 0.4194], ["Ge", 0.277, 0.7645, 0.4264], ["Ge", 0.4639, 0.9927, 0.4242], ["Ge", 0.7826, 0.2665, 0.4309], ["Ge", 0.5156, 0.5144, 0.42], ["Ge", 0.7161, 0.7383, 0.4218], ["Ge", 0.1209, 0.3757, 0.3797], ["Ge", 0.3652, 0.1293, 0.3808], ["Ge", 0.1296, 0.8701, 0.3846], ["Ge", 0.3777, 0.6282, 0.3805], ["Ge", 0.6319, 0.3661, 0.3858], ["Ge", 0.8818, 0.1215, 0.387], ["Ge", 0.6128, 0.8843, 0.383], ["Ge", 0.8694, 0.6348, 0.3824], ["Ge", 0.9964, 0.2464, 0.3396], ["Ge", 0.2465, 0.9982, 0.3394], ["Ge", 0.0014, 0.7518, 0.3404], ["Ge", 0.251, 0.5004, 0.3395], ["Ge", 0.5017, 0.2497, 0.3409], ["Ge", 0.7516, 0.0018, 0.342], ["Ge", 0.5005, 0.7537, 0.3385], ["Ge", 0.7493, 0.498, 0.341], ["Ge", 0.125, 0.125, 0.2975], ["Ge", 0.375, 0.375, 0.2975], ["Ge", 0.125, 0.625, 0.2975], ["Ge", 0.375, 0.875, 0.2975], ["Ge", 0.625, 0.125, 0.2975], ["Ge", 0.875, 0.375, 0.2975], ["Ge", 0.625, 0.625, 0.2975], ["Ge", 0.875, 0.875, 0.2975], ["Ge", 0.0, 0.0, 0.255], ["Ge", 0.25, 0.25, 0.255], ["Ge", 0.0, 0.5, 0.255], ["Ge", 0.25, 0.75, 0.255], ["Ge", 0.5, 0.0, 0.255], ["Ge", 0.75, 0.25, 0.255], ["Ge", 0.5, 0.5, 0.255], ["Ge", 0.75, 0.75, 0.255], ["Ge", 0.125, 0.375, 0.2125], ["Ge", 0.375, 0.125, 0.2125], ["Ge", 0.125, 0.875, 0.2125], ["Ge", 0.375, 0.625, 0.2125], ["Ge", 0.625, 0.375, 0.2125], ["Ge", 0.875, 0.125, 0.2125], ["Ge", 0.625, 0.875, 0.2125], ["Ge", 0.875, 0.625, 0.2125], ["Ge", 0.0, 0.25, 0.17], ["Ge", 0.25, 0.0, 0.17], ["Ge", 0.0, 0.75, 0.17], ["Ge", 0.25, 0.5, 0.17], ["Ge", 0.5, 0.25, 0.17], ["Ge", 0.75, 0.0, 0.17], ["Ge", 0.5, 0.75, 0.17], ["Ge", 0.75, 0.5, 0.17], ["Ge", 0.125, 0.125, 0.1275], ["Ge", 0.375, 0.375, 0.1275], ["Ge", 0.125, 0.625, 0.1275], ["Ge", 0.375, 0.875, 0.1275], ["Ge", 0.625, 0.125, 0.1275], ["Ge", 0.875, 0.375, 0.1275], ["Ge", 0.625, 0.625, 0.1275], ["Ge", 0.875, 0.875, 0.1275], ["Ge", 0.0018, 0.9988, 0.0843], ["Ge", 0.2524, 0.2495, 0.0853], ["Ge", 0.9905, 0.5064, 0.0857], ["Ge", 0.2572, 0.7498, 0.0846], ["Ge", 0.4973, 0.9974, 0.0854], ["Ge", 0.7519, 0.2479, 0.0838], ["Ge", 0.5001, 0.4982, 0.0836], ["Ge", 0.7551, 0.749, 0.0847], ["Ge", 0.1123, 0.3699, 0.0475], ["Ge", 0.3756, 0.1215, 0.0423], ["Ge", 0.1421, 0.8844, 0.0435], ["Ge", 0.3771, 0.6231, 0.0388], ["Ge", 0.6261, 0.373, 0.0407], ["Ge", 0.8723, 0.118, 0.0402], ["Ge", 0.6269, 0.8762, 0.0437], ["Ge", 0.8621, 0.6174, 0.0389], ["Ge", 0.0107, 0.2356, 0.0006], ["Ge", 0.2351, 0.0286, 0.9955], ["Ge", 0.0228, 0.746, 0.0086], ["Ge", 0.2054, 0.5182, 0.0072], ["Ge", 0.5195, 0.2209, 0.0005], ["Ge", 0.7269, 0.0117, 0.9964], ["Ge", 0.53, 0.7354, 0.9993], ["Ge", 0.7092, 0.4899, 0.9847], ["La", 0.9983, 0.2685, 0.7229], ["La", 0.3588, 0.018, 0.614], ["O", 0.4812, 0.8444, 0.8723], ["O", 0.6352, 0.5811, 0.8119], ["La", 0.0442, 0.4731, 0.9192], ["La", 0.0927, 0.5525, 0.6058], ["O", 0.8578, 0.0571, 0.7442], ["O", 0.6032, 0.397, 0.7239], ["O", 0.9357, 0.6122, 0.6516], ["La", 0.4617, 0.542, 0.6059], ["O", 0.4553, 0.0754, 0.8321], ["O", 0.3774, 0.8747, 0.4462], ["O", 0.149, 0.3869, 0.7495], ["O", 0.2883, 0.8207, 0.7966], ["O", 0.8349, 0.5024, 0.9545], ["O", 0.4294, 0.2121, 0.5362], ["La", 0.855, 0.4584, 0.8112], ["La", 0.6108, 0.5534, 0.5139], ["La", 0.0457, 0.9628, 0.6925], ["O", 0.8232, 0.5684, 0.5185], ["O", 0.0217, 0.2079, 0.5212], ["O", 0.7287, 0.0661, 0.665], ["O", 0.0958, 0.4118, 0.6656], ["La", 0.7661, 0.2778, 0.9167], ["Al", 0.5837, 0.1618, 0.8323], ["O", 0.3679, 0.1828, 0.683], ["Al", 0.7052, 0.6994, 0.8348], ["La", 0.1808, 0.0282, 0.8025], ["O", 0.8926, 0.8228, 0.6958], ["O", 0.2429, 0.7025, 0.4732], ["O", 0.2673, 0.0027, 0.9452], ["O", 0.3861, 0.9875, 0.5384], ["O", 0.7521, 0.8059, 0.4678], ["La", 0.4118, 0.4408, 0.9391], ["La", 0.2567, 0.4964, 0.4965], ["O", 0.6428, 0.1393, 0.9804], ["O", 0.9927, 0.827, 0.9643], ["O", 0.6819, 0.7219, 0.8875], ["O", 0.8966, 0.8727, 0.8838], ["O", 0.9837, 0.159, 0.8058], ["O", 0.6083, 0.1674, 0.8847], ["La", 0.2021, 0.1282, 0.5184], ["La", 0.8265, 0.8118, 0.7612], ["La", 0.8701, 0.0778, 0.5242], ["La", 0.311, 0.7437, 0.8623], ["O", 0.0197, 0.3667, 0.8539], ["O", 0.9696, 0.1414, 0.6672], ["O", 0.1567, 0.1433, 0.8647], ["O", 0.4887, 0.0844, 0.4647], ["Al", 0.4949, 0.0794, 0.5171], ["O", 0.9878, 0.9511, 0.4756], ["O", 0.4257, 0.3454, 0.6196], ["Al", 0.7235, 0.0495, 0.7177], ["La", 0.0481, 0.9926, 0.9158], ["O", 0.7965, 0.2817, 0.7721], ["O", 0.7704, 0.7995, 0.6257], ["La", 0.7184, 0.9621, 0.876], ["La", 0.9441, 0.7352, 0.5069], ["O", 0.1442, 0.1082, 0.4431], ["O", 0.2216, 0.4441, 0.961], ["O", 0.6338, 0.0061, 0.5244], ["La", 0.0738, 0.5642, 0.7172], ["O", 0.7163, 0.0886, 0.8166], ["O", 0.577, 0.5924, 0.6593], ["O", 0.1729, 0.5848, 0.8706], ["O", 0.1071, 0.6255, 0.9862], ["O", 0.1067, 0.1183, 0.9838], ["La", 0.0205, 0.737, 0.8488], ["La", 0.358, 0.7892, 0.5303], ["O", 0.1391, 0.9956, 0.5655], ["O", 0.6217, 0.1573, 0.7316], ["O", 0.4291, 0.2395, 0.9582], ["O", 0.567, 0.2905, 0.8035], ["Al", 0.1258, 0.8545, 0.5874], ["O", 0.8146, 0.8715, 0.5395], ["O", 0.4617, 0.7702, 0.7249], ["Al", 0.5361, 0.7392, 0.906], ["O", 0.1144, 0.6316, 0.7863], ["O", 0.9057, 0.4693, 0.7356], ["O", 0.8273, 0.1191, 0.5916], ["O", 0.0816, 0.7346, 0.5564], ["O", 0.2467, 0.3006, 0.4702], ["O", 0.1459, 0.1146, 0.7304], ["O", 0.3907, 0.5305, 0.8089], ["Al", 0.501, 0.2796, 0.5766], ["O", 0.3477, 0.0308, 0.7563], ["O", 0.5006, 0.7998, 0.9531], ["La", 0.8281, 0.7236, 0.939], ["La", 0.9396, 0.3962, 0.5115], ["La", 0.5393, 0.4489, 0.8509], ["Al", 0.017, 0.2099, 0.855], ["La", 0.5699, 0.2357, 0.6674], ["O", 0.0452, 0.5376, 0.4667], ["O", 0.2777, 0.8232, 0.5987], ["O", 0.6813, 0.8399, 0.8154], ["O", 0.7796, 0.2312, 0.4819], ["O", 0.9621, 0.293, 0.9553], ["O", 0.5724, 0.7592, 0.5268], ["O", 0.6188, 0.4074, 0.9496], ["O", 0.5484, 0.1481, 0.6027], ["La", 0.5028, 0.5781, 0.749], ["La", 0.211, 0.455, 0.8153], ["O", 0.2584, 0.9677, 0.675], ["O", 0.1586, 0.7646, 0.7167], ["O", 0.4583, 0.6076, 0.8981], ["O", 0.9389, 0.6214, 0.8961], ["O", 0.273, 0.5691, 0.6328], ["La", 0.3185, 0.7511, 0.6755], ["La", 0.3749, 0.1363, 0.8959], ["O", 0.7458, 0.3919, 0.8621], ["O", 0.1088, 0.4564, 0.5455], ["O", 0.6281, 0.6166, 0.4393], ["O", 0.5798, 0.4086, 0.5627], ["Al", 0.8384, 0.1675, 0.6418], ["Al", 0.8384, 0.1386, 0.7891], ["La", 0.7643, 0.5025, 0.6845], ["O", 0.7743, 0.303, 0.6573], ["O", 0.9119, 0.1415, 0.8869], ["Al", 0.6445, 0.2875, 0.7583], ["O", 0.3906, 0.5884, 0.5407], ["O", 0.7123, 0.6605, 0.7288], ["O", 0.1569, 0.8867, 0.869], ["O", 0.0369, 0.8369, 0.6305], ["Al", 0.1655, 0.7708, 0.769], ["O", 0.759, 0.9475, 0.9502], ["O", 0.325, 0.5549, 0.7133], ["Al", 0.29, 0.0794, 0.7116], ["La", 0.2851, 0.3852, 0.6801], ["La", 0.6826, 0.9672, 0.5987], ["O", 0.5044, 0.8954, 0.6327], ["Al", 0.6815, 0.8588, 0.5123], ["O", 0.6418, 0.6361, 0.9796], ["Al", 0.9062, 0.7644, 0.6468], ["La", 0.4919, 0.9156, 0.7812], ["O", 0.4595, 0.4797, 0.4671], ["O", 0.8875, 0.3861, 0.4382], ["La", 0.631, 0.7877, 0.6796], ["O", 0.0511, 0.8737, 0.7808], ["O", 0.3744, 0.3399, 0.8816], ["O", 0.6609, 0.919, 0.7338], ["O", 0.8488, 0.6693, 0.8161]]}, "definitions": "The barrier for holes is the channel's valence edge less the insulator's, and that for electrons is the insulator's conduction edge less the channel's. By our own rule, the glass's valence edge passes over one filled level for every 20 anions, which in oxides usually puts it 0.2 to 0.7 eV under the highest, and with nitrogen can put it further. Its conduction edge passes over up to as many empty levels that are spread over fewer than ten atoms.", "run_times": ["r²SCAN and HSE06 on the channel's crystal in our DFT code (8 atoms): 44 s on 16 vCPUs (Intel Xeon).", "melt, quench and vibrations of the glass with PET-MAD, 6 runs (100 atoms): 1,392 to 1,941 s each on 4 vCPUs (AMD EPYC).", "r²SCAN relaxation of the glass in our DFT code, 6 runs (100 atoms): 110 to 1,092 s each on 16 vCPUs (AMD EPYC, Intel Xeon).", "levels of the glass in our DFT code, once with HSE06 and twice with dielectric-dependent PBE0, 6 runs (100 atoms): 223 to 820 s each on 16 vCPUs (AMD EPYC, Intel Xeon).", "melt and quench of the insulator on the channel with PET-MAD, 10 runs (229 atoms): 606 to 1,008 s each on 16 vCPUs (AMD EPYC, Intel Xeon).", "r²SCAN relaxation of the stack in our DFT code, 10 runs (229 atoms): 385 to 1,187 s each on 16 vCPUs (Intel Xeon)."]}